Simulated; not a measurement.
{"formula": "LiTa3O8", "space_group": "C2/c", "property": "point defect", "of": {"defect": "W on Ta's site", "site": ["Ta", "4e", 0, 0.6692, 0.25]}, "method": {"name": "DD-RSH-CAM supercell at one k-point, with the atoms relaxed from where r²SCAN left them after a search in PBEsol, and corrected for its size, with r²SCAN's changes of energy in a larger supercell of 192 atoms", "program": "VASP 6.6.1, with our DFT code for the band gap and the permittivities, and pydefect 0.10.1 for the correction", "known_error": "Seventeen donors' levels were 0.19 eV from measured ones on average, but the six deeper than 0.1 eV were 0.4 off and the worst 1.7; those tests had no larger supercell and no relaxation in the hybrid."}, "notes": ["Where W has a partly filled d or f shell, its levels are less sure, since its starting structures and spins come from semilocal functionals, and a hybrid too can misplace such a shell.", "Each charge's spin was chosen at a k-point that splits degenerate levels, and in PBEsol unless another came close there, so a higher one may be the true one. Only the nearest neighbours are listed, so longer bonds may be left out. An element's sites are numbered in the order in which the structure lists them.", "The remaining notes are on the crystal's structure and ground state.", "In a wide-gap oxide of Ti, V, Nb, Ta, Mo or W, the gap in r²SCAN is typically 0 to 15% below the measured edge of absorption, by our tests."], "caution": "Some of these results are doubtful; see the notes after them.", "values": {"host_band_gap_eV": 6.21, "stable_charges": [1, 0, -1, -2], "transition_levels": [{"charges": "+1/0", "above_valence_band_eV": 4.08, "below_conduction_band_eV": 2.14}, {"charges": "0/-1", "above_valence_band_eV": 4.51, "below_conduction_band_eV": 1.7}, {"charges": "-1/-2", "above_valence_band_eV": 5.14, "below_conduction_band_eV": 1.07}], "capture_of_a_carrier": {"charge_before": 0, "captures": "hole", "zero_phonon_line_eV": 4.08, "relaxation_energy_eV": 0.98, "mean_phonon_energy_meV": 102, "huang_rhys_factor": 9.7, "classical_barrier_to_nonradiative_capture_eV": 2.44, "emission_peak_if_radiative_eV": 3.09, "emission_width_at_300_K_eV": 0.76}}, "structure": {"cell": {"a": 9.429, "b": 11.565, "c": 5.045, "beta": 90.95}, "sites": [["Li", "4e", 0, 0.1571, 0.25], ["Ta", "4e", 0, 0.6692, 0.25], ["Ta", "8f", 0.2406, 0.0868, 0.7463], ["O", "8f", 0.1167, 0.197, 0.6048], ["O", "8f", 0.1166, 0.3219, 0.0754], ["O", "8f", 0.1325, 0.4365, 0.5817], ["O", "8f", 0.1461, 0.0491, 0.0639]], "relaxed_in": "r²SCAN", "starting_structure": "a calculated one from the Materials Project"}, "ground_state": {"method": "r²SCAN", "program": "our DFT code", "energy_above_hull_meV_per_atom": 0, "magnetic_order": "none"}, "notes_on_the_results": {"notes": ["Charges from +1 to −3 were calculated, in a supercell of 96 atoms whose images lie 10.1 Å apart. There, at one mean-value k-point, away from Γ, VASP relaxed 69 defect structures with PBEsol, and then, with r²SCAN, the best at each charge that the defect held. A relaxation stops, often at its first step in the second functional, once it is predicted to gain under 4 meV more in the first or 8 meV in the second, and that gain is counted. One that runs out of steps may have up to 50 meV left. The size correction (after Kumagai and Oba) uses a static permittivity of 24 to 30 by axis. Each of two sites of Ta had its own search through the charges. The numbers here are for the site Ta1, on which the defect costs least in r²SCAN, to within 0.05 eV, at a charge of −1.", "VASP then relaxed the perfect cell and five of the defect's structures in DD-RSH-CAM, on the same lattice. The perfect cell's atoms moved by up to 0.05 Å, which gained 0.62 eV, and the defect's structures were given the same moves beforehand. The valence-band top is the perfect cell's highest level, moved by r²SCAN's step from its k-point to the true top. The gap of 6.21 eV is DD-RSH-CAM's by our DFT code on r²SCAN's structure, plus the 0.13 eV by which relaxing widened it at the cell's k-point. These values leave out spin–orbit coupling, which narrows the ground state's gap by 0.03 eV. DD-RSH-CAM's share of exact exchange falls from 100% at short range to 21% at long range, which is the inverse of the crystal's electronic permittivity, and is half way between at 0.3 Å. Where a band edge is made of d levels whose shell isn't full, DD-RSH-CAM's gap can be far too wide: by 1 to 3 eV in the monoxides from MnO to NiO (Liu et al., 2020, J. Phys.: Condens. Matter 32, 015502). In our tests it is 0.7 eV too wide in TiO₂, whose shell is empty, and in LiCoO₂, whose cobalt has no moment, it is 6.5 eV where HSE06 gives 4.2.", "With r²SCAN, VASP also relaxed the states that are stable or nearly so in a larger supercell, of 192 atoms whose images lie 13.7 Å apart, and corrected them likewise. That changed their energies by +0.02 eV at +1, +0.01 eV at 0, +0.04 eV at −1 and +0.03 eV at −2. DD-RSH-CAM wasn't run in that cell, and its energies at those charges are given the same changes.", "As the Fermi level rises through the gap, the defect's charge goes from +1 to 0, then −1, then −2. (+1/0) lies 4.08 eV above the valence-band top and 2.14 eV below the conduction-band bottom. (0/−1) lies 4.51 eV above the valence-band top and 1.70 eV below the conduction-band bottom. (−1/−2) lies 5.14 eV above the valence-band top and 1.07 eV below the conduction-band bottom.", "Counting from the valence-band top, the study from r²SCAN's energies, in HSE06's gap of 4.9 eV, has (+1/0) at 3.70 eV; (0/−1) at 4.05 eV; (−1/−2) at 4.63 eV. That puts (+1/0) 1.24 eV, (0/−1) 0.89 eV and (−1/−2) 0.31 eV below HSE06's conduction-band bottom.", "At a charge of +1, it has 6 O at 1.85 to 1.99 Å, where Ta had 6 O at 1.94 to 2.04 Å. At a charge of 0, with one unpaired electron and 87% of the atoms' spin on one W, it has 6 O at 1.89 to 2.02 Å, where Ta had 6 O at 1.94 to 2.04 Å. At a charge of −1, with two unpaired electrons and 89% of the atoms' spin on one W, it has 6 O at 1.98 to 2.04 Å, where Ta had 6 O at 1.94 to 2.04 Å. At a charge of −2, with three unpaired electrons and 88% of the atoms' spin on one W, it has 6 O at 2.04 to 2.11 Å, where Ta had 6 O at 1.94 to 2.04 Å.", "The defect's own relaxation in DD-RSH-CAM gained 0.02 eV at +1, 0.02 eV at 0, 0.05 eV at −1, 0.11 eV at −2 and 0.20 eV at −3.", "At a charge of 0 the defect can capture a hole from the valence-band top, which frees 4.08 eV. The atoms then move, by 1.3 amu^½ Å in mass-weighted distance, and give 0.98 eV to phonons, so the emission peaks at 3.09 eV. Of that relaxation, 0.34 eV is the correction for the cell's size, mostly for the ions' polarisation beyond it. The motion and its forces are only those within the cell. By the forces that set off that motion, the phonons' mean energy is 102 meV, and so the Huang–Rhys factor is 9.7. That makes the band 0.74 eV wide at half its height in the cold, and 0.76 eV at 300 K. The two states' parabolas cross 2.4 eV up, which is the classical barrier to capture without light. Any error in DD-RSH-CAM's gap passes into these energies. Stiff modes rule the phonons' mean energy, so the Huang–Rhys factor is a lower bound. This hybrid's light wasn't checked against measurement.", "The levels on the other site are only for information, and are from r²SCAN's energies in the first supercell, counted from HSE06's valence-band top. On Ta2 it costs 0.34 eV less in mid-gap, and has (+1/0) at 4.06 eV; (0/−1) at 4.30 eV; (−1/−2) at 4.48 eV; (−2/−3) at 4.64 eV.", "In the study in r²SCAN, the last electron at a charge of −2 is bound hardly more deeply, if at all, than one that traps itself in the perfect crystal, which gains perhaps 0.16 eV with its self-interaction avoided. So it may belong or pass to the host, and that charge may not be stable."]}, "run_times": {"this_property": ["Our DFT code, r²SCAN DFPT permittivity and Born charges with their ground state (24 atoms, 36 k-points, further k-points of its own for the field's response): 13 s on 16 vCPUs (AMD EPYC).", "Our DFT code, RPA@r²SCAN dielectric matrix at one q-point with its ground state (24 atoms, 2 k-points, 1,147 empty bands, 150 eV screening cutoff): 29 s on 16 vCPUs (AMD EPYC).", "Our DFT code, DD-RSH-CAM single point (24 atoms, 24 k-points): 81 s on 16 vCPUs (AMD EPYC).", "Our DFT code, DD-RSH-CAM's screened stand-in single point with band energies (24 atoms, 24 k-points, bands at 6 k-points): 2.4 min on 16 vCPUs (AMD EPYC).", "Our DFT code, r²SCAN single point (24 atoms, 36 k-points): 7 s on 4 vCPUs (AMD EPYC 9R45).", "Our DFT code, HSE06 single point with band energies (24 atoms, 24 k-points, bands at 6 k-points): 64 s on 16 vCPUs (AMD EPYC).", "Our DFT code, r²SCAN single point with band energies (24 atoms, 90 k-points, bands at 4 k-points): 7 s on 16 vCPUs (AMD EPYC).", "Our DFT code, r²SCAN DFPT Γ-point phonons, permittivity and Born charges with their ground state (24 atoms, 36 k-points, further k-points of its own for the field's response): 52 s on 16 vCPUs (AMD EPYC).", "pydefect, finite-size charge corrections, 83 runs: 2 to 4 s each on 4 vCPUs, summing to 3.0 min.", "Its runs, timed or not, include those on the perfect crystal, and the semilocal search for the defect's structures."]}}